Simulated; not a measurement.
{"formula": "FeTaTe2", "space_group": "P2_1/c", "property": "one free layer's structure and bands, and the energy to peel it off the crystal", "method": {"name": "r²SCAN+rVV10", "program": "dft", "known_error": "Layers with moments or a Hubbard U are all but untested against measurement, and in our tests of r²SCAN+rVV10 on others its exfoliation energies lay within the wide scatter of measurements for three crystals and 35% under the one measurement for a fourth, and of gapless layers only graphene has been compared, whose work function it put 0.3 eV too low."}, "notes": ["The layer's values leave out spin–orbit coupling.", "The free layer keeps the order of spins that it has within the crystal, and no other was tried.", "r²SCAN can give a metal moments that the real one lacks, so the layer's may be false, and so may the bands that it has with them.", "The shortest contact between the crystal's layers is Te–Te.", "The layer was relaxed with about 14 Å of vacuum between its images, keeping its symmetry, and wasn't tested for distortions or unstable vibrations. Its cell is converged to about 0.3% by its stress, with any steps made between relaxations in fixed cells.", "The space group and the ground state are the bulk crystal's, as are the sizes of the errors in the later notes, though their warnings about the method hold for the layer too.", "The remaining notes are on the crystal's structure and ground state.", "r²SCAN+rVV10 can give a metal moments that are too large, or that the real one lacks, and can choose the wrong order.", "r²SCAN puts the magnetic metals Cr, Fe and Co too low in energy beside many of their compounds, so this crystal's energy above the hull may be too high."], "caution": "Some of these results are doubtful; see the notes after them.", "values": {"exfoliation_energy_meV_per_Å2": 23.0, "exfoliation_energy_meV_per_atom": 73, "exfoliation_energy_from_a_better_stacking_meV_per_Å2": 23.3, "layer_band_gap_eV": 0.0, "layer_states_at_fermi_level_per_eV_per_atom": 0.23, "layer_band_overlap_eV": 0.1, "layer_gap_of_one_spin_eV": 0.15, "layer_work_function_eV": 4.34, "layer_magnetic_order": "ferromagnetic", "layer_net_moment_μB_per_formula_unit": 2.0, "layer_thickness_between_outermost_nuclei_Å": 4.55, "layer_strain_when_freed_percent": {"least": -0.1, "greatest": 0.2}, "layer_spacing_in_the_crystal_Å": 7.43, "shortest_contact_between_layers_Å": 3.93}, "structure": {"free_layer": {"layer_group_in_its_standard_setting": "p2_1/b11", "cell": {"a": 6.332, "b": 8.013, "gamma": 90.0}, "columns": ["element", "x", "y", "height_Å", "moment_within_its_sphere_μB"], "atoms": [["Fe", 0.1427, 0.4868, -0.749, 2.37], ["Fe", 0.3573, 0.9868, -0.749, 2.37], ["Fe", 0.6427, 0.0132, 0.749, 2.37], ["Fe", 0.8573, 0.5132, 0.749, 2.37], ["Ta", 0.5275, 0.6859, -0.157, -0.23], ["Ta", 0.9725, 0.1859, -0.157, -0.23], ["Ta", 0.0275, 0.8141, 0.157, -0.23], ["Ta", 0.4725, 0.3141, 0.157, -0.23], ["Te", 0.2385, 0.7376, -2.276, 0.0], ["Te", 0.2615, 0.2376, -2.276, 0.0], ["Te", 0.75, 0.4546, -1.732, 0.0], ["Te", 0.75, 0.9546, -1.732, 0.0], ["Te", 0.25, 0.0454, 1.732, 0.0], ["Te", 0.25, 0.5454, 1.732, 0.0], ["Te", 0.7385, 0.7624, 2.276, 0.0], ["Te", 0.7615, 0.2624, 2.276, 0.0]], "relaxed_in": "r²SCAN+rVV10"}, "bulk_crystal": {"cell": {"a": 8.267, "b": 6.319, "c": 8.023, "beta": 116.02}, "sites": [["Fe", "4e", 0.1021, 0.1421, 0.059], ["Ta", "4e", 0.0208, 0.528, 0.8225], ["Te", "4e", 0.232, 0.75, 0.6495], ["Te", "4e", 0.3072, 0.24, 0.9016]], "relaxed_in": "r²SCAN+rVV10", "starting_structure": "a calculated one from the Alexandria database"}}, "ground_state": {"method": "r²SCAN+rVV10", "program": "dft", "energy_above_hull_meV_per_atom": 48, "magnetic_order": "ferromagnetic", "kind_of_order_is_decided_in_this_method": false}, "notes_on_the_results": {"notes": ["By an estimate from runs of rigid layers, the crystal would gain 0.2 meV/Å² by sliding its layers to another stacking.", "The layer's bands overlap only slightly, and the method makes gaps too narrow, so the real layer may have one.", "The layer is a half-metal, whose Fermi level lies in the gap of one spin.", "The remaining notes are on the crystal's structure and ground state.", "The magnetic order is undecided, since the lowest states are too close to rank with confidence."]}, "run_times": {"this_property": ["r²SCAN+rVV10 single point, 11 runs (16 atoms, spin-polarised): from 36 s (63 k-points, cell with vacuum) to 1.9 min (567 k-points) on 16 vCPUs (AMD EPYC), summing to 13 min.", "r²SCAN+rVV10 relaxation in a fixed cell, 4 runs (16 atoms, 63 k-points, spin-polarised, cell with vacuum): from 52 s (4 steps) to 85 s (6 steps) on 16 vCPUs (AMD EPYC), summing to 4.3 min.", "r²SCAN+rVV10 single point with band energies, 5 runs (16 atoms, 63 k-points, spin-polarised, cell with vacuum): from 51 s (bands at 22 k-points) to 1.8 min (bands at 101 k-points) on 16 vCPUs (AMD EPYC), summing to 5.9 min.", "Together these used 6.2 vCPU-hours."]}}